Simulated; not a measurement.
{"formula": "ZrTa(PO4)3", "space_group": "R3c", "property": "piezoelectric response", "method": {"name": "r²SCAN, from the Berry phases and stresses of strained cells, the Born charges and the vibrations at Γ, at 0 K", "program": "dft", "known_error": "In our tests of r²SCAN on three crystals like wurtzite, d₃₃ was 2 to 20% from the measured one, and a soft crystal's coefficients, or those whose electrons' and atoms' parts largely cancel, can be much further off."}, "notes": ["The coefficients are the independent ones of one domain, in Voigt's notation, with x along a and y in the plane of a and b. e is for a held strain, and d for a free crystal. Both change sign in the inverted crystal.", "The values leave out spin–orbit coupling.", "The remaining notes are on the crystal's structure and ground state.", "In a wide-gap oxide of Ti, V, Nb, Ta, Mo or W, the gap in r²SCAN is typically 0 to 15% below the measured edge of absorption, by our tests.", "With spin–orbit coupling a gap in r²SCAN is usually too narrow, so it needn't be nearer the real one than the gap without."], "caution": "Some of these results are doubtful; see the notes after them.", "structure": {"cell": {"a": 8.803, "c": 22.515}, "sites": [["Zr", "6a", 0, 0, -0.0003], ["Ta", "6a", 0, 0, 0.2171], ["P", "18b", 0.0585, 0.3797, 0.2767], ["O", "18b", 0.0198, 0.1953, 0.5556], ["O", "18b", 0.047, 0.1998, 0.2671], ["O", "18b", 0.1411, 0.458, 0.6201], ["O", "18b", 0.1759, 0.466, 0.3317]], "relaxed_in": "r²SCAN", "starting_structure": "a guess, made by putting other elements into another crystal's structure, and relaxing or resizing it with learned potentials"}, "values": {"largest_longitudinal_e_C_per_m2": 0.06, "largest_longitudinal_d_pC_per_N": 1.4, "largest_shear_d_pC_per_N": 1.9, "size_of_hydrostatic_d_pC_per_N": 0.0, "largest_longitudinal_g_mV_m_per_N": 17.7, "largest_thickness_coupling_k2_percent": 0.0, "largest_shear_thickness_coupling_k2_percent": 0.1, "largest_clamped_film_e31f_C_per_m2": 0.11, "largest_harvesting_figure_GPa": 0.14, "e_C_per_m2": {"e15": -0.01, "e22": 0.04, "e31": 0.11, "e33": 0.02}, "d_pC_per_N": null, "elastic_constants_GPa": {"C11": 217, "C12": 110, "C13": 89.9, "C33": 78.9, "C44": 55.3, "C14": -14.9}}, "ground_state": {"method": "r²SCAN", "program": "dft", "energy_above_hull_meV_per_atom": 0, "magnetic_order": "none"}, "notes_on_the_results": {"notes": ["Strain coefficients, for a free crystal, as calculated but too unsure to count: d₁₅ = −0.5, d₂₂ = 0.5, d₃₁ = 0.7 and d₃₃ = −1.4 pC/N.", "The longitudinal e is largest in size along (x, y, z) = (0.00, 0.90, 0.43), at +0.06 C/m². Of that, −0.02 comes from the electrons with the atoms held, and +0.08 from the atoms' shifts, to which the vibration at 987 cm⁻¹ (72% O and 28% P, by kinetic energy) gives +0.15.", "A plate's most nearly longitudinal thickness vibration has a coupling k² of under 0.1%, however the plate is cut. A shear thickness vibration's k² is up to 0.1%, with the normal along (x, y, z) = (0.00, 0.73, 0.69). Its motion is along (x, y, z) = (0.00, −0.51, 0.86), with an e of 0.03 C/m² in size and a stiffness at zero field of 19.1 GPa. The static permittivity along that normal is 9.3.", "In a film that its substrate holds in the plane, the transverse coefficient e₃₁,f, which is the charge on its faces for a stretch in the plane, is up to 0.11 C/m² in size, with the film's normal along (x, y, z) = (0.00, −0.50, 0.87). With that normal, e₃₁,f is +0.11 C/m² for a stretch along (x, y, z) = (1.00, 0.00, 0.00), against +0.05 for one across that. Of the +0.11, +0.09 comes from the electrons with the atoms held, and +0.02 from the atoms' shifts. The harvesting figure e₃₁,f²/ε is up to 0.14 GPa, with the normal along (x, y, z) = (0.00, −0.49, 0.87), where the film's relative permittivity is 9.2.", "The strain coefficients d are too unsure to count one by one, since together they would change by more than a quarter with C₁₁, C₂₂, … C₆₆ each 1 GPa stiffer and the vibrations stiffer by their likely error. Most of that change comes from the vibrations, the lowest of which is at 46 cm⁻¹. The largest longitudinal d is less sensitive, and is 1.4 pC/N in size, with the field along c. A plate's largest voltage coefficient g is less sensitive, and is 17.7 mV m/N in size, with the field along c. The largest shear coefficient is less sensitive, and is 1.9 pC/N in size, with the field along (x, y, z) = (0.00, 0.66, 0.75). The hydrostatic coefficient, which is the polarisation that an equal pressure on all sides gives, is less sensitive, and is 0.0 pC/N in size. For a field along the polar axis, in whichever sense gives the larger result, the least of the three principal strain coefficients is −0.7 pC/N. That is no further from zero than its error of 0.8 pC/N, so its sign isn't settled."]}, "run_times": {"this_property": ["r²SCAN DFPT Γ-point phonons, permittivity and Born charges with their ground state (34 atoms, 25 k-points, further k-points of its own for the field's response): 94 s on 16 vCPUs (Intel Xeon).", "r²SCAN single point with Berry-phase polarisation, 5 runs (34 atoms, 3×3×3 k-mesh): 15 to 34 s each on 4 vCPUs (AMD EPYC), summing to 2.4 min.", "Together these used 35 vCPU-minutes."]}}